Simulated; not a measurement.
{"what": "The passage of one Li atom through monolayer 1H-WSe₂ with two Se vacancies, one in each face and as close as they can be.", "series": ["Metals through monolayer 1H-WSe₂ with two Se vacancies, one in each face and as close as they can be (the metal changes)", "Li through openings in monolayer 1H-WSe₂ (the opening changes)", "Li through sheets with two chalcogen vacancies, one in each face and as close as they can be (the sheet changes)"], "method": "Plane-wave PAW DFT in our DFT code, with a smooth cutoff about 450 eV, Gaussian smearing of 0.01 eV, a dipole correction and a search for lower electronic states at each minimum and top. Structures, and every value that names no other method, are from r²SCAN+rVV10 on Γ alone, at its own lattice constant. The values of HSE06+rVV10, rev-vdW-DF2, RPBE are single points at those structures, and not their own minima or saddles. HSE06's rVV10 has our DFT code's own fitted damping. RPBE has no dispersion. Each value under energies includes the change that r²SCAN+rVV10 gave on a Γ-centred 3×3 k-mesh. The periodic cell is neutral, with one guest, and the sheet free-standing, with no substrate, metal film or field. Energies are static, with no zero-point or thermal terms, and with collinear spin and no spin–orbit coupling.", "search": "The learned potential PET-MAD-S 1.6 proposed the structures: it dropped the atom on up to ten spots of each face (or of one, where they're alike) and put it at 16 random places in the sheet, all within 2.5 Å of the defect's middle, and relaxed 13 ways through, of which 3 had their minima relaxed in DFT. The minima and tops given here were then relaxed in r²SCAN+rVV10, with every atom free and the cell fixed, the tops by a climbing elastic band. The atom was also dropped into the widest channel in r²SCAN+rVV10 itself. The path is the lowest over all those hops, which may be joined through copies by symmetry. Hops that looked far lower than the highest weren't climbed. No path was tried on which the atom stays behind in place of one of the sheet's, so a lower route may exist.", "lab_check": "The barriers are unchecked, as we found no measured one for a metal's passage through a known opening. Against related measurements, mostly on supported sheets or bulk crystals, r²SCAN+rVV10 missed two of our marks. Taking a top under the free atom's energy plus 0.3 eV as passable, it gave 4 of 5 reported outcomes (3 of them inferred with DFT's help), but not the only one that was blocked, Au at bilayer silica. For K on graphene it gave a binding 46% (0.46 eV) stronger, and a height just over 7% lower, than those on graphite, against marks of 25% and 7%. It met our marks on 6 bond lengths in graphene's holes (1.2% off on average; 4 are EXAFS fits of N-doped carbon powders) and on adatoms' sites and magnetism (5 of 6 right, but not Co's site).", "known_errors": "The search can miss a lower path or minimum. A second one, with other random starts and twice the effort, moved 5 of 58 random cases' barriers by over 0.1 eV: one down by 0.4 eV (53%), and four up by 8 to 14%. Another learned potential led DFT to a barrier over 0.1 eV lower in 2 of 27 (by 4 to 5%), and to such a deeper minimum in 1 of 28 (by 7% of its binding). Cells about twice as large moved 10 barriers by 0.05 eV on average (1.5% of their mean, but 45% of the smallest), and their binding energies by up to 7%, though the cases that depend most on the k-mesh weren't among them. In 4 cases VASP, on the same structures, differed by up to 0.02 eV in the barrier (at most 8%) and up to 0.13 eV in the binding energy (29% of that one).", "definitions": "A minimum counts if the guest has pulled none of the sheet's atoms from its place and lies within 3.3 Å of the defect's axis, or else only where no other was found. A landing is the lowest such one that an atom dropped from that side relaxed into, which can lie within the sheet, or at which the proposed paths stopped at over 2.2 Å from the middle on that side, if the way from there has the same top. A barrier is the path's top over that landing, so it leaves out the energy to get away again afterwards. The binding energy is the free atom's and the empty sheet's, less that of the deepest minimum that counts, which needn't lie on the path. A height is over the sheet's middle plane, as that lies about the atom. The solid metal is bcc Li.", "empty_sheet": {"cell": "W27Se52", "unstrained_lattice_constant_A": 3.299, "faces_are_alike": true, "widest_straight_channel_radius_to_the_nuclei_A": 1.79, "cell_moment_muB": {"r²SCAN+rVV10": 0.0, "HSE06+rVV10": 0.0, "rev-vdW-DF2": 0.0, "RPBE": 0.0}, "highest_filled_and_lowest_empty_level_from_the_upper_vacuum_eV": {"r²SCAN+rVV10": [-5.39, -4.09], "HSE06+rVV10": [-5.62, -3.93]}, "about": "This is the lowest form that was found from starts near the plain cut. One whose atoms have hopped to other sites could be lower.", "largest_move_as_the_opening_relaxed_A": 0.29}, "free_atom_moment_muB": {"r²SCAN+rVV10": 1.0, "HSE06+rVV10": 1.0, "rev-vdW-DF2": 1.0, "RPBE": 1.0}, "energies": {"barrier_from_above_eV": {"r²SCAN+rVV10": 3.52, "HSE06+rVV10": 3.52, "rev-vdW-DF2": 3.41, "RPBE": 3.47}, "binding_energy_eV": {"r²SCAN+rVV10": 2.22, "HSE06+rVV10": 2.31, "rev-vdW-DF2": 2.05, "RPBE": 1.8}, "top_over_the_free_atom_eV": {"r²SCAN+rVV10": 1.3, "HSE06+rVV10": 1.22, "rev-vdW-DF2": 1.35, "RPBE": 1.66}, "deepest_minimum_over_the_solid_metal_eV": {"r²SCAN+rVV10": -0.6}, "top_over_the_solid_metal_eV": {"r²SCAN+rVV10": 2.92}, "deepest_minimum_over_an_adatom_on_the_perfect_sheet_eV": {"r²SCAN+rVV10": -1.02, "HSE06+rVV10": -1.13, "rev-vdW-DF2": -1.03, "RPBE": -1.12}, "top_over_an_adatom_on_the_perfect_sheet_eV": {"r²SCAN+rVV10": 2.5, "HSE06+rVV10": 2.4, "rev-vdW-DF2": 2.38, "RPBE": 2.34}}, "agreement": {"barrier_from_above": "The 4 functionals span 0.11 eV (3% of r²SCAN+rVV10's value), and agree on the sign.", "binding_energy": "The 4 functionals span 0.51 eV (23% of r²SCAN+rVV10's value), and agree on the sign.", "top_over_the_free_atom": "The 4 functionals span 0.44 eV (34% of r²SCAN+rVV10's value), and agree on the sign."}, "rates": {"about": "log₁₀ of the passages a second of an atom at the upper landing, by Arrhenius's law with an assumed, and not calculated, attempt frequency of 10¹³ per second. It leaves out getting away on the far side, and the atom's leaving by easier ways.", "at_100_C": {"r²SCAN+rVV10": -34.5, "HSE06+rVV10": -34.5, "rev-vdW-DF2": -33.1, "RPBE": -33.9, "spread_in_decades": 1.5}, "at_400_C": {"r²SCAN+rVV10": -13.4, "HSE06+rVV10": -13.4, "rev-vdW-DF2": -12.5, "RPBE": -13.0, "spread_in_decades": 0.8}}, "landing_from_above": {"height_A": 2.46, "nearest_neighbours_A": {"W": [2.92, 2.93, 3.09]}, "guest_hirshfeld_moment_muB": 0.01, "guest_bader_charge_e": 0.91, "largest_move_of_a_sheet_atom_A": 0.11, "cell_moment_muB": {"r²SCAN+rVV10": 1.0, "HSE06+rVV10": 1.0, "rev-vdW-DF2": 1.0, "RPBE": 1.0}, "highest_filled_and_lowest_empty_level_from_the_upper_vacuum_eV": {"r²SCAN+rVV10": [-4.37, -3.92], "HSE06+rVV10": [-4.65, -3.78]}}, "top_of_the_path": {"height_A": -0.35, "nearest_neighbours_A": {"W": [2.27, 2.27, 2.35], "Se": [2.31, 2.31, 2.35, 2.67, 2.67]}, "guest_hirshfeld_moment_muB": 0.04, "guest_bader_charge_e": 0.8, "largest_move_of_a_sheet_atom_A": 0.34, "cell_moment_muB": {"r²SCAN+rVV10": 1.0, "HSE06+rVV10": 1.0, "rev-vdW-DF2": 1.0, "RPBE": 1.0}, "highest_filled_and_lowest_empty_level_from_the_upper_vacuum_eV": {"r²SCAN+rVV10": [-5.01, -4.49], "HSE06+rVV10": [-5.24, -4.35]}, "energy_of_bending_the_sheet_alone_eV": 1.8}, "path": {"about": "From above to below, in r²SCAN+rVV10, without the finer mesh. Energies count from the landing from above, and the images' include the smearing's entropy.", "steps": [{"minimum_eV": 0.0, "height_A": 2.46, "nearest_neighbours_A": {"W": [2.92, 2.93, 3.09]}}, {"hop": "climbed", "top_eV": 3.51, "images_height_A": [2.46, 3.04, 3.34, 1.36, -0.35, -1.92, -3.34, -3.07, -2.46], "images_eV": [0.0, 0.29, 0.49, 2.53, 3.51, 1.68, 0.49, 0.32, 0.0], "images_cell_moment_muB": [1.0, 1.0, 1.0, 1.0, 1.0, 1.0, 1.0, 1.0, 1.0]}, {"minimum_eV": 0.0, "height_A": -2.46, "nearest_neighbours_A": {"W": [2.92, 2.93, 3.09]}}], "crosses_this_far_from_the_axis_A": 3.7, "higher_paths_tops_eV": [3.78, 4.26]}, "structures": {"about": "Cartesian positions in Å, from r²SCAN+rVV10, of the guest and of 24 of the sheet's atoms about its way.", "cell": [[14.846, 8.572, 0.0], [-14.846, 8.572, 0.0], [0.0, 0.0, 17.0]], "empty": ["W 3.25 -1.87 0.00", "Se 4.92 -2.84 1.66", "Se 4.92 -2.84 -1.66", "W 1.40 0.81 0.00", "Se 3.16 0.02 1.65", "Se 3.16 0.02 -1.65", "W -1.40 0.81 0.00", "Se -1.59 2.73 1.65", "Se -1.59 2.73 -1.65", "Se 1.59 2.73 1.65", "Se 1.59 2.73 -1.65", "W -1.62 -4.71 0.00", "Se 0.00 -5.70 1.66", "Se 0.00 -5.70 -1.66", "W -3.25 -1.87 0.00", "Se -1.56 -2.74 1.65", "Se -1.56 -2.74 -1.65", "W 1.62 -4.71 0.00", "W 0.00 -1.62 0.00", "Se 1.56 -2.74 1.65", "Se 1.56 -2.74 -1.65", "Se -4.92 -2.84 -1.66", "Se -3.16 0.02 1.65", "Se -3.16 0.02 -1.65"], "landing_from_above": ["Li 0.28 -0.18 2.46", "W 3.24 -1.87 -0.01", "Se 4.91 -2.83 1.66", "Se 4.91 -2.84 -1.66", "W 1.40 0.92 -0.02", "Se 3.15 0.03 1.64", "Se 3.16 0.03 -1.65", "W -1.35 0.79 0.01", "Se -1.57 2.73 1.66", "Se -1.57 2.72 -1.65", "Se 1.61 2.78 1.67", "Se 1.61 2.79 -1.68", "W -1.63 -4.73 0.00", "Se 0.00 -5.70 1.66", "Se 0.00 -5.70 -1.67", "W -3.26 -1.91 0.00", "Se -1.60 -2.79 1.66", "Se -1.61 -2.79 -1.68", "W 1.61 -4.72 0.00", "W -0.09 -1.68 -0.02", "Se 1.55 -2.74 1.64", "Se 1.56 -2.75 -1.65", "Se -4.93 -2.85 -1.67", "Se -3.15 -0.01 1.66", "Se -3.14 0.00 -1.65"], "top_of_the_path": ["Li 0.00 -3.69 -0.39", "W 3.29 -1.85 -0.01", "Se 4.93 -2.86 1.66", "Se 4.95 -2.86 -1.65", "W 1.45 0.89 0.00", "Se 3.17 0.03 1.66", "Se 3.19 0.05 -1.66", "W -1.45 0.89 0.00", "Se -1.60 2.76 1.68", "Se -1.60 2.77 -1.67", "Se 1.60 2.76 1.68", "Se 1.60 2.77 -1.67", "W -1.94 -4.81 -0.03", "Se 0.00 -5.62 1.54", "Se 0.00 -5.68 -1.63", "W -3.29 -1.85 -0.01", "Se -1.57 -2.75 1.55", "Se -1.64 -2.71 -1.69", "W 1.94 -4.81 -0.02", "W 0.00 -1.36 -0.05", "Se 1.57 -2.75 1.55", "Se 1.65 -2.71 -1.69", "Se -4.95 -2.86 -1.65", "Se -3.17 0.02 1.66", "Se -3.19 0.05 -1.66"]}, "notes_on_the_results": {"doubts": ["The path crosses the sheet about 3.7 Å from the defect's middle, and so beside the opening."]}, "run_times": ["relaxation with r²SCAN+rVV10 in our DFT code (3 atoms): 8 s on 8 vCPUs (AMD EPYC).", "starting structures, relaxed by the learned potential PET-MAD-S 1.6 (79 atoms): 44 s on 4 vCPUs (AMD EPYC).", "r²SCAN+rVV10 relaxations in our DFT code, with searches for lower electronic states, 18 runs (79 to 80 atoms): 139 to 413 s each on 16 vCPUs (AMD EPYC, Intel Xeon).", "a search for resting places and paths, by the learned potential PET-MAD-S 1.6 (80 atoms): 1,487 s on 8 vCPUs (AMD EPYC).", "r²SCAN+rVV10 climbing elastic band in our DFT code, with a search for lower electronic states at its top, 3 runs (80 atoms): 2,593 to 4,041 s each on 16 vCPUs (AMD EPYC, Intel Xeon).", "single points in our DFT code, with searches for lower electronic states, by r²SCAN+rVV10, rev-vdW-DF2, RPBE, 4 runs (1 to 80 atoms): 48 to 1,981 s each on 16 vCPUs (AMD EPYC).", "HSE06+rVV10 single point in our DFT code, started from r²SCAN+rVV10's, with searches for lower electronic states, 4 runs (1 to 80 atoms): 12 to 62 s each on one H200.", "single points in our DFT code, with searches for lower electronic states, by r²SCAN+rVV10 (79 atoms): 442 s on 16 vCPUs (AMD EPYC).", "r²SCAN+rVV10 relaxation of the solid metal in our DFT code (1 atoms): 15 s on 8 vCPUs (AMD EPYC)."]}